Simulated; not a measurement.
{"material": "amorphous SiO₂/largely crystalline HfO₂ with an oxide layer of 75% Al and 25% P", "family": "dipole layers between amorphous silica and largely crystalline hafnia", "design": {"dopant": "Al", "codopant": "P", "share": 25}, "added_cations_1e14_per_cm2": {"Al": 5.44, "P": 1.81}, "method": "Learned potentials made this structure. NEP89 quenched the two films, and PET-MAD relaxed them, and then, with every mass set to 25 u, melted the middle of the stack at 5000 K, held it at 3200 K for 4.5 ps, cooled it to 1400 K in 9 ps and then to 100 K, and relaxed it. r²SCAN at 500 eV (PAW, Γ point, dipole correction) then relaxed it for up to 12 steps, towards 0.12 eV/Å. Atoms tagged 0 stayed where the potentials put them, and those tagged 2 moved as one body. The undoped stacks' and crystalline oxides' values were calculated beforehand in the DFT code, with the same PAW files. A threshold shift is the vacuum step of a blank, which is the same stack with a layer of HfO₂, less this stack's. In trials with P alone, no chain of bonds joined the silica to the hafnia in 3 of 16 cells. The shift of such a cell is that of two separate faces with the oxide between them, and not of a bonded gate stack.", "check_against_measurements": "This method missed its check: for six elements, differences between mean shifts were 0.32 V off, where 0.25 was allowed and predicting no change gives 0.44. That supports a large change's direction, and not its size. The other quantities are unchecked. Measured with Al alone, in other stacks: +40 mV for each 10¹⁴/cm² (Suarez-Segovia et al., IEEE Electron Device Letters), and +0.12 V for 0.56 nm of its oxide (Zheng et al., IEEE Transactions on Electron Devices, 2022). No measured shift was compared for P.", "limits": "There is no silicon channel, gate metal or fixed charge, and the layer was put at the interface by hand. The potentials have no explicit long-range electrostatics. PET-MAD's energies favour large dipoles more than r²SCAN's do, so it probably exaggerates differences between layers. The slab's free faces can set its gap. The melt's height is fixed by an assumed volume for each oxide, which the added thickness mostly repeats.", "note": "This is one small glass. Its step scatters from glass to glass by 0.6 to 1.2 V, depending on the layer, so only the mean of many is a prediction. A state's shares are as the DFT code divides it among the atoms, and another division would give other shares.", "zero_of_the_shifts": "The blank only adds HfO₂ to HfO₂, which should shift nothing, yet its vacuum step lies 0.26 ± 0.05 V from that of the stack with no layer, for an unknown cause. So the zero of these shifts is unsure by about that much, and those from the blank were mostly more negative than the measured ones.", "threshold_shift_of_all_cells_V": {"mean": 0.041, "standard_error": 0.094, "cells": 127, "mean_from_the_stack_with_no_layer": 0.302}, "r2SCAN": {"vacuum_step_hafnia_less_silica_eV": -1.863, "slab_gap_eV": 4.113, "highest_filled_state_shares": {"O": 0.95, "Si": 0.01, "Hf": 0.04, "P": 0.0, "Al": 0.01}, "lowest_empty_state_shares": {"O": 0.39, "Si": 0.0, "Hf": 0.61, "P": 0.0, "Al": 0.0}, "threshold_shift_V": 0.448, "largest_force_left_eV_per_angstrom": 0.086, "dopants": {"Al": {"effective_coordination_number": 4.0, "oxygen_bond_angstrom": 1.78, "share_of_its_oxygens_on_Si": 0.3, "share_of_its_oxygens_on_Hf": 0.57}, "P": {"effective_coordination_number": 3.96, "oxygen_bond_angstrom": 1.531, "share_of_its_oxygens_on_Si": 0.25, "share_of_its_oxygens_on_Hf": 0.25}}, "Si_O_Si_bridges": 42, "oxygens_on_one_Si": 12, "O_O_bonds": 0}, "structure_from_the_learned_potentials": {"cell_angstrom": [10.5, 10.5, 29.0], "elements": "O O O O O Si Si O Si Si Si O Si Si O O O Si O Si Si O O Si Si Si O O O O O Si O O O O O O O O Si O O O Si O O O O O O O O Si O O O Si Si O Si Si Si O Si O Si O O O O O Hf O O O Hf O Hf O O O O O O O Hf O O O Hf Hf O O O O Hf O O O O O O Hf Hf O Hf O Hf O O Hf O O Hf Hf O O Hf O Hf O Hf O Hf O Hf O O Hf O Hf O O Hf O O O O O O O Hf Hf O P O P Al O O O O Al Al O O O O Al O Al O O Al O", "tags": "1010110000001111001011010011000100110011101000010101110010110100101101102112222212121122122122212121111111122221112221122112111222121212212112111111111111111111111111", "positions_angstrom": [[8.772, 8.992, 11.802], [6.463, 9.793, 5.28], [6.271, 4.677, 15.929], [7.145, 3.904, 5.661], [7.032, 6.018, 12.626], [9.253, 0.774, 8.993], [5.062, 9.721, 6.118], [4.737, 3.018, 6.204], [2.286, 0.317, 6.198], [1.471, 7.931, 7.466], [6.609, 5.971, 8.553], [3.157, 4.156, 7.934], [3.672, 7.58, 16.597], [0.275, 5.612, 10.988], [1.639, 8.302, 9.076], [1.58, 3.506, 18.438], [5.326, 6.929, 8.178], [5.747, 4.28, 6.396], [3.08, 0.012, 9.959], [3.699, 2.698, 7.394], [10.078, 8.811, 10.871], [5.124, 4.412, 11.596], [3.79, 0.089, 5.562], [6.7, 4.863, 11.495], [8.681, 3.822, 6.229], [6.807, 9.943, 8.547], [9.702, 9.828, 9.621], [3.223, 8.773, 13.501], [4.597, 8.189, 6.008], [6.177, 4.528, 7.946], [0.676, 4.201, 8.573], [3.599, 1.599, 9.951], [8.748, 3.639, 7.848], [8.982, 10.395, 5.341], [10.34, 7.193, 10.801], [6.845, 5.729, 10.118], [1.889, 9.407, 6.909], [8.011, 6.479, 7.832], [9.722, 2.142, 9.752], [7.626, 0.827, 8.857], [2.116, 4.15, 9.232], [4.516, 2.015, 8.612], [9.656, 4.759, 17.541], [9.978, 0.842, 7.557], [9.97, 1.032, 5.941], [5.452, 10.163, 7.657], [8.366, 7.775, 5.518], [2.374, 2.694, 9.942], [2.732, 6.909, 7.214], [1.027, 9.437, 11.334], [0.962, 0.732, 5.333], [7.193, 0.631, 11.733], [5.597, 2.595, 13.471], [2.275, 9.129, 10.328], [9.45, 2.54, 5.582], [2.49, 1.681, 7.071], [6.697, 9.189, 9.972], [7.912, 9.303, 5.859], [7.27, 9.572, 11.483], [7.548, 3.529, 11.76], [9.066, 6.73, 6.573], [6.215, 7.291, 13.177], [4.341, 6.862, 6.869], [4.889, 5.607, 5.964], [4.444, 3.163, 12.393], [9.337, 5.275, 5.891], [9.75, 3.658, 9.12], [4.347, 1.889, 11.355], [0.046, 7.358, 6.903], [1.832, 5.344, 10.329], [9.55, 4.794, 10.254], [7.828, 9.237, 7.493], [9.53, 9.458, 22.18], [8.75, 4.868, 14.766], [2.607, 8.762, 16.155], [0.142, 0.708, 21.901], [6.861, 7.708, 23.271], [5.71, 2.458, 23.71], [4.27, 2.456, 22.191], [2.902, 9.45, 23.653], [1.251, 9.0, 19.031], [0.458, 5.959, 23.716], [1.477, 5.677, 19.79], [5.71, 5.962, 23.71], [4.135, 6.011, 20.163], [7.017, 2.465, 19.406], [6.862, 4.209, 23.276], [2.9, 5.953, 23.664], [9.101, 9.471, 20.033], [0.143, 4.206, 21.904], [9.527, 2.458, 22.183], [5.175, 7.611, 19.107], [2.864, 0.707, 21.705], [5.39, 4.206, 21.895], [2.901, 2.449, 23.669], [3.795, 6.186, 15.82], [9.528, 5.958, 22.179], [2.016, 0.764, 17.242], [0.458, 2.456, 23.72], [9.406, 7.413, 15.092], [6.68, 9.023, 18.968], [9.664, 2.455, 19.944], [8.612, 9.776, 15.354], [10.419, 4.336, 19.279], [9.837, 3.749, 15.858], [4.01, 8.884, 19.997], [2.218, 7.587, 19.812], [5.391, 7.704, 21.885], [4.273, 5.954, 22.19], [2.868, 7.694, 21.705], [8.149, 2.462, 23.648], [8.307, 7.635, 19.462], [2.522, 0.793, 14.507], [3.244, 7.151, 18.114], [1.61, 7.704, 23.29], [1.608, 4.203, 23.296], [8.118, 4.208, 21.691], [2.283, 6.481, 13.119], [7.743, 6.205, 15.745], [8.118, 0.712, 21.691], [6.858, 0.709, 23.274], [9.432, 6.039, 20.024], [2.173, 2.1, 15.838], [8.149, 9.459, 23.641], [6.063, 4.098, 19.742], [4.101, 3.043, 15.966], [8.376, 0.957, 19.528], [2.865, 4.196, 21.712], [0.459, 9.456, 23.718], [4.275, 9.455, 22.182], [4.709, 4.572, 18.187], [1.61, 0.704, 23.292], [8.063, 2.663, 16.484], [0.146, 7.709, 21.896], [3.049, 4.304, 19.468], [5.71, 9.458, 23.704], [8.15, 5.962, 23.643], [3.083, 3.648, 13.064], [8.12, 7.706, 21.689], [5.146, 8.209, 17.029], [6.694, 6.231, 19.566], [5.388, 0.708, 21.889], [6.27, 2.46, 15.501], [6.949, 9.429, 16.926], [4.392, 2.931, 20.096], [9.877, 8.812, 15.371], [6.339, 8.728, 12.493], [3.284, 7.507, 12.66], [8.765, 1.098, 15.839], [6.095, 0.563, 16.183], [8.34, 0.307, 17.627], [7.824, 1.711, 14.282], [3.192, 7.998, 11.174], [1.764, 4.733, 13.455], [2.162, 9.626, 14.553], [10.419, 1.773, 15.76], [4.66, 6.86, 12.874], [10.479, 9.004, 16.767], [6.557, 7.443, 14.755], [7.213, 2.07, 12.658], [1.252, 3.991, 15.051], [1.46, 9.667, 17.464], [0.435, 9.283, 14.362], [0.373, 4.966, 12.448], [4.575, 4.703, 16.408], [7.974, 7.487, 17.374]]}, "structure_after_r2SCAN": {"cell_angstrom": [10.5, 10.5, 29.0], "elements": "O O O O O Si Si O Si Si Si O Si Si O O O Si O Si Si O O Si Si Si O O O O O Si O O O O O O O O Si O O O Si O O O O O O O O Si O O O Si Si O Si Si Si O Si O Si O O O O O Hf O O O Hf O Hf O O O O O O O Hf O O O Hf Hf O O O O Hf O O O O O O Hf Hf O Hf O Hf O O Hf O O Hf Hf O O Hf O Hf O Hf O Hf O Hf O O Hf O Hf O O Hf O O O O O O O Hf Hf O P O P Al O O O O Al Al O O O O Al O Al O O Al O", "tags": "1010110000001111001011010011000100110011101000010101110010110100101101102112222212121122122122212121111111122221112221122112111222121212212112111111111111111111111111", "positions_angstrom": [[8.772, 9.11, 11.819], [6.463, 9.793, 5.28], [6.256, 5.188, 16.004], [7.145, 3.904, 5.661], [6.934, 6.163, 12.644], [9.236, 0.824, 8.982], [5.062, 9.721, 6.118], [4.737, 3.018, 6.204], [2.286, 0.317, 6.198], [1.471, 7.931, 7.466], [6.609, 5.971, 8.553], [3.157, 4.156, 7.934], [3.476, 8.189, 16.398], [0.236, 5.714, 10.916], [1.648, 8.34, 9.068], [1.058, 4.36, 18.197], [5.326, 6.929, 8.178], [5.747, 4.28, 6.396], [3.056, 0.104, 9.964], [3.699, 2.698, 7.394], [10.061, 8.893, 10.871], [5.007, 4.606, 11.571], [3.79, 0.089, 5.562], [6.6, 5.029, 11.5], [8.681, 3.822, 6.229], [6.807, 9.943, 8.547], [9.701, 9.898, 9.625], [3.125, 9.038, 13.401], [4.597, 8.189, 6.008], [6.177, 4.528, 7.946], [0.676, 4.201, 8.573], [3.591, 1.675, 9.964], [8.748, 3.639, 7.848], [8.982, 10.395, 5.341], [10.285, 7.283, 10.728], [6.817, 5.849, 10.122], [1.889, 9.407, 6.909], [8.011, 6.479, 7.832], [9.709, 2.18, 9.76], [7.614, 0.852, 8.824], [2.114, 4.206, 9.221], [4.516, 2.015, 8.612], [9.148, 5.568, 17.449], [9.978, 0.842, 7.557], [9.97, 1.032, 5.941], [5.452, 10.163, 7.657], [8.366, 7.775, 5.518], [2.373, 2.77, 9.96], [2.732, 6.909, 7.214], [1.036, 9.476, 11.325], [0.962, 0.732, 5.333], [7.21, 0.772, 11.792], [5.533, 2.842, 13.442], [2.273, 9.203, 10.292], [9.45, 2.54, 5.582], [2.49, 1.681, 7.071], [6.705, 9.277, 10.012], [7.912, 9.303, 5.859], [7.276, 9.713, 11.512], [7.444, 3.692, 11.707], [9.066, 6.73, 6.573], [6.21, 7.473, 13.24], [4.341, 6.862, 6.869], [4.889, 5.607, 5.964], [4.363, 3.338, 12.372], [9.337, 5.275, 5.891], [9.744, 3.686, 9.117], [4.318, 2.028, 11.372], [0.046, 7.358, 6.903], [1.805, 5.436, 10.275], [9.526, 4.867, 10.197], [7.828, 9.237, 7.493], [9.06, 10.286, 22.013], [8.904, 5.334, 14.832], [2.426, 9.361, 15.918], [-0.328, 1.536, 21.734], [6.391, 8.535, 23.104], [5.24, 3.286, 23.544], [3.8, 3.284, 22.024], [2.432, 10.277, 23.486], [1.018, 9.846, 18.792], [-0.013, 6.786, 23.549], [1.066, 6.491, 19.595], [5.24, 6.789, 23.544], [3.696, 6.795, 19.989], [6.602, 3.242, 19.211], [6.392, 5.036, 23.109], [2.43, 6.78, 23.497], [8.731, 10.302, 19.909], [-0.327, 5.034, 21.737], [9.057, 3.286, 22.016], [4.822, 8.37, 18.947], [2.394, 1.534, 21.538], [4.92, 5.034, 21.728], [2.431, 3.276, 23.502], [3.669, 6.771, 15.683], [9.058, 6.786, 22.012], [2.166, 1.459, 16.989], [-0.012, 3.283, 23.553], [9.407, 7.941, 15.183], [6.339, 9.755, 18.797], [9.244, 3.272, 19.789], [8.457, 10.296, 15.182], [9.973, 5.183, 19.192], [9.931, 4.25, 16.004], [3.642, 9.657, 19.813], [1.881, 8.391, 19.596], [4.921, 8.532, 21.718], [3.803, 6.782, 22.023], [2.397, 8.522, 21.538], [7.679, 3.29, 23.481], [7.943, 8.473, 19.343], [2.405, 1.192, 14.149], [2.942, 7.868, 17.916], [1.14, 8.531, 23.123], [1.138, 5.031, 23.129], [7.648, 5.036, 21.524], [2.239, 6.726, 13.02], [7.894, 6.617, 15.909], [7.647, 1.54, 21.524], [6.388, 1.536, 23.107], [9.025, 6.857, 19.905], [2.253, 2.6, 15.429], [7.679, 10.286, 23.474], [5.643, 4.874, 19.594], [4.114, 3.636, 15.758], [8.001, 1.754, 19.309], [2.395, 5.024, 21.545], [-0.011, 10.284, 23.551], [3.804, 10.282, 22.015], [4.33, 5.306, 18.019], [1.14, 1.532, 23.125], [8.122, 3.187, 16.464], [-0.324, 8.536, 21.729], [2.619, 5.111, 19.229], [5.24, 10.286, 23.537], [7.68, 6.79, 23.476], [2.994, 3.818, 13.079], [7.65, 8.534, 21.522], [4.928, 8.843, 16.847], [6.295, 6.976, 19.405], [4.918, 1.536, 21.722], [6.264, 3.042, 15.447], [6.759, 10.032, 16.746], [3.927, 3.751, 19.939], [9.765, 9.401, 15.223], [6.321, 8.891, 12.512], [3.28, 7.738, 12.632], [8.76, 1.625, 15.741], [5.922, 1.199, 16.111], [8.158, 0.879, 17.49], [7.793, 2.193, 14.27], [3.272, 8.14, 11.122], [1.73, 5.035, 13.373], [1.992, 10.044, 14.244], [10.419, 2.284, 15.631], [4.624, 7.098, 12.983], [10.408, 9.872, 16.526], [6.601, 7.688, 14.784], [7.145, 2.263, 12.642], [1.286, 4.483, 15.029], [1.417, 10.44, 17.216], [0.251, 9.75, 14.093], [0.325, 5.129, 12.395], [4.502, 5.305, 16.247], [7.854, 8.231, 17.33]]}, "run_times": ["melt and quench of 2 cells with the learned potential PET-MAD, 64 runs (166 atoms): 2,057 to 5,194 s each on 4 vCPUs (AMD EPYC, Intel Xeon).", "r²SCAN relaxation, 127 runs (166 atoms): 99 to 726 s each on 16 vCPUs (AMD EPYC, Intel Xeon).", "HSE06 single point, 4 runs (166 atoms): 439 to 823 s each on 16 vCPUs (AMD EPYC, Intel Xeon)."]}